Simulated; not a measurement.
{"formula": "Zr3O3N2", "space_group": "Cmcm", "property": "point defect", "of": {"defect": "Cl on O's site", "site": ["O", "8f", 0, 0.0436, 0.1156]}, "method": {"name": "HSE06 supercell at one k-point, with the atoms held where r²SCAN left them after a search in PBEsol, and corrected for its size", "program": "VASP 6.6.1, with our DFT code for the band gap and the permittivities, and pydefect 0.10.1 for the correction"}, "notes": ["Charges from +1 to −1 were calculated, in a supercell of 80 atoms whose images lie 10.6 Å apart. There, at one mean-value k-point, away from Γ, VASP relaxed twelve defect structures with PBEsol, and then, with r²SCAN, the best at each charge that the defect held. A relaxation stops, often at its first step in the second functional, once it is predicted to gain under 4 meV more in the first or 8 meV in the second, and that gain is counted. One that runs out of steps may have up to 50 meV left. The size correction (after Kumagai and Oba) uses a static permittivity of 13 to 25 by axis. Of two sites it is on the one that is lowest at a charge of +1, by 1.00 eV in PBEsol. Its other charges were started only there, and on another site its levels may differ.", "Only the nearest neighbours are listed, so longer bonds may be left out.", "The remaining notes are on the crystal's structure and ground state.", "The gap in r²SCAN is typically 20 to 30% too narrow, by our tests."], "caution": "Some of these results are doubtful; see the notes after them.", "structure": {"cell": {"a": 4.048, "b": 10.643, "c": 10.646}, "sites": [["Zr", "4c", 0, 0.1909, 0.25], ["Zr", "8f", 0, 0.1434, 0.5577], ["O", "4c", 0, 0.753, 0.25], ["O", "8f", 0, 0.0436, 0.1156], ["N", "8f", 0, 0.2987, 0.0789]], "relaxed_in": "r²SCAN", "starting_structure": "a calculated one from the Materials Project"}, "values": {"host_band_gap_eV": 4.08, "stable_charges": [1, 0, -1], "transition_levels": [{"charges": "+1/0", "above_valence_band_eV": 3.57, "below_conduction_band_eV": 0.51}, {"charges": "0/-1", "above_valence_band_eV": 3.78, "below_conduction_band_eV": 0.3}]}, "ground_state": {"method": "r²SCAN", "program": "our DFT code", "energy_above_hull_meV_per_atom": 7, "magnetic_order": "none"}, "notes_on_the_results": {"notes": ["VASP then ran HSE06 on four of the defect's structures and on the perfect cell, with the atoms held. Those are the states that were stable in r²SCAN or might become so, and the hybrid hasn't tested any other charge. The valence-band top is the perfect cell's highest level, moved by r²SCAN's step from its k-point to the true top, and the gap of 4.1 eV is HSE06's by our DFT code.", "As the Fermi level rises through the gap, the defect's charge goes from +1 to 0, then −1. (+1/0) lies 3.57 eV above the valence-band top and 0.51 eV below the conduction-band bottom. (0/−1) lies 3.78 eV above the valence-band top and 0.30 eV below the conduction-band bottom.", "Counting from the valence-band top, the study from r²SCAN's energies, in the same gap, has (+1/0) at 3.43 eV; (0/−1) at 3.68 eV.", "At a charge of +1, it has 3 Zr at 2.52 to 2.76 Å, 2 N at 2.87 to 2.99 Å and 3 O at 2.89 to 2.96 Å, where O had 3 Zr at 2.08 to 2.13 Å, 2 O at 2.63 to 2.86 Å and 1 N at 2.74 Å, and lies 1.1 Å off the site. At a charge of 0, with one unpaired electron and 74% of the atoms' spin on three Zr, it has 3 Zr at 2.55 to 2.88 Å, 1 N at 2.79 Å and 3 O at 2.86 to 2.96 Å, where O had 3 Zr at 2.08 to 2.13 Å and 1 O at 2.86 Å, and lies 1.4 Å off the site. At a charge of −1, it has 3 Zr at 2.54 to 2.96 Å, 1 N at 2.75 Å and 3 O at 2.81 to 2.96 Å, where O had 3 Zr at 2.08 to 2.13 Å and 1 O at 2.86 Å, and lies 1.6 Å off the site.", "The charge 0 is stable by only 0.10 eV, which is within this method's error, so it may not be stable at all. HSE06 often makes so wide a gap too narrow, by a few tenths of an eV or, in the widest, by over 2 eV, so levels may lie further from one edge or both than is given, and one just inside the true gap may be missed.", "Another form of this crystal is 4 meV per atom lower, so this one may be unstable to a distortion that this supercell can't hold."], "on_the_method": {"known_error": "Twenty donors' levels were 0.13 eV from measured ones on average, but the eight deeper than 0.1 eV were 0.3 off and the worst 1.2."}}, "run_times": {"this_property": ["Our DFT code, r²SCAN single point (16 atoms, 48 k-points): 5 s on 4 vCPUs (AMD EPYC 9R45).", "Our DFT code, HSE06 single point with band energies (16 atoms, 24 k-points, bands at 2 k-points): 43 s on 16 vCPUs (Intel Xeon).", "Our DFT code, r²SCAN single point with band energies (16 atoms, 96 k-points, bands at 4 k-points): 10 s on 4 vCPUs (AMD EPYC 9R45).", "Our DFT code, r²SCAN DFPT Γ-point phonons, permittivity and Born charges with their ground state (16 atoms, 48 k-points, further k-points of its own for the field's response): 45 s on 16 vCPUs (AMD EPYC).", "pydefect, finite-size charge corrections, 18 runs: 2 to 6 s each on 4 vCPUs, summing to 54 s.", "Its runs, timed or not, include those on the perfect crystal, and the semilocal search for the defect's structures."]}}